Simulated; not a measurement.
{"formula": "BeSb2F12", "space_group": "P1", "property": "relaxed structure and formation energy", "method": {"name": "r²SCAN+rVV10", "program": "dft", "known_error": "On layered crystals in our tests, it missed measured formation enthalpies by 0.08 eV per atom and volumes by 1.9% on average; but in 131 F-rich crystals, r²SCAN+rVV10, mostly without a U, made every volume smaller than the measured one, by 6% on average. Its competing phases and elements may have used any of our builds. Put on one zero, their energies agreed within 0.13 meV per atom in nine of ten, but about one magnetic run in fifty ended in another state."}, "notes": ["The values with spin–orbit coupling rest on a further run, with no atom moved. All the others leave it out.", "The hull is built from a list of measured and predicted phases of these elements, in the same method. Most of those were relaxed by a learned potential and then loosely by DFT, which in a few left the potential's cell as it was.", "A label such as Sb1 counts that element's sites, in the structure's order.", "The formation energy is relative to hcp Be, rhombohedral Sb and F₂ molecules.", "Our list of phases has no other structure of this formula, so none was compared.", "The gap of a halide in r²SCAN+rVV10 is typically 25 to 35% too narrow, by our tests."], "structure": {"cell": {"a": 4.866, "b": 4.816, "c": 8.459, "alpha": 74.2, "beta": 83.88, "gamma": 79.77}, "sites": [["Be", "1a", 0, 0, 0], ["Sb", "1a", 0.0367, 0.3483, 0.2819], ["Sb", "1a", 0.5714, 0.8674, 0.7545], ["F", "1a", 0.1362, 0.7248, 0.1306], ["F", "1a", 0.1566, 0.4326, 0.4611], ["F", "1a", 0.2109, 0.0624, 0.8441], ["F", "1a", 0.388, 0.1717, 0.2199], ["F", "1a", 0.4088, 0.8413, 0.5725], ["F", "1a", 0.4577, 0.5321, 0.896], ["F", "1a", 0.656, 0.2387, 0.6533], ["F", "1a", 0.6831, 0.5694, 0.2825], ["F", "1a", 0.7206, 0.9333, 0.9537], ["F", "1a", 0.9101, -0.0005, 0.3907], ["F", "1a", 0.9388, 0.273, 0.0709], ["F", "1a", 0.9299, 0.6699, 0.7257]], "relaxed_in": "r²SCAN+rVV10", "before_relaxation": {"source": "a guess, made by putting other elements into another crystal's structure, and relaxing or resizing it with learned potentials", "space_group": "P1", "cell": {"a": 4.969, "b": 5.019, "c": 8.723, "alpha": 74.64, "beta": 81.73, "gamma": 75.2}, "sites": [["Be", "1a", 0, 0, 0], ["Sb", "1a", 0.0265, 0.3601, 0.2753], ["Sb", "1a", 0.5933, 0.8981, 0.7499], ["F", "1a", 0.1188, 0.711, 0.118], ["F", "1a", 0.1218, 0.4665, 0.445], ["F", "1a", 0.2216, 0.0648, 0.8557], ["F", "1a", 0.3884, 0.1836, 0.2129], ["F", "1a", 0.428, 0.8717, 0.5783], ["F", "1a", 0.5189, 0.5638, 0.8858], ["F", "1a", 0.619, 0.2687, 0.6515], ["F", "1a", 0.6654, 0.5855, 0.2736], ["F", "1a", 0.7283, 0.9711, 0.9414], ["F", "1a", 0.9233, 0.0271, 0.3909], ["F", "1a", 0.9368, 0.2553, 0.0809], ["F", "1a", 0.966, 0.7187, 0.7127]]}}, "values": {"formation_energy_eV_per_atom": -2.663, "energy_above_hull_meV_per_atom": 0, "cohesive_energy_eV_per_atom": 4.0, "band_gap_eV": 5.44, "gap_is_direct": false, "least_direct_gap_eV": 5.53, "density_g_per_cm3": 4.26, "volume_Å3_per_atom": 12.49, "magnetic_order": "none", "formation_energy_with_spin_orbit_eV_per_atom": -2.657, "band_gap_with_spin_orbit_eV": 5.44, "least_direct_gap_with_spin_orbit_eV": 5.54, "dimensions_of_bonding": 2, "is_polar": true, "nearest_neighbours_Å": {"Be–F": 1.56, "Sb–F": 1.85}, "neighbours": {"Be": "4 F (2 at 1.56, 1 at 1.57 and 1 at 1.58 Å) [BeF₄ tetrahedron]", "Sb1 and Sb2": "6 F at 1.85 to 2.03 Å [SbF₆ octahedron, uneven bonds, angles 82 to 101°]", "F1, F3, F9 and F11": "1 Be at 1.56 to 1.58 Å and 1 Sb at 2.01 to 2.03 Å", "F2, F4, F5, F6, F7, F8, F10 and F12": "1 Sb at 1.85 to 1.86 Å"}, "shortest_distances_of_other_pairs_Å": {"Be–Sb": 3.3}, "lowest_mixture_of_other_formulas": [{"formula": "SbF5", "space_group": "I4/m", "share_of_atoms": 0.8, "formation_energy_eV_per_atom": -2.438, "structure_is_by_analogy": true}, {"formula": "BeF2", "space_group": "P3_121", "share_of_atoms": 0.2, "formation_energy_eV_per_atom": -3.525, "structure_is_from": "the Materials Project"}], "energy_above_that_mixture_meV_per_atom": -8}, "notes_on_the_results": {"notes": ["DFT reaches this structure both by itself and after a learned potential has taken the relaxation's first steps. No distortion of lower symmetry was looked for, except any that an order of spins or orbitals brings, so the crystal may be unstable against one.", "Through its 4 F, Be shares corners with 4 Sb. Through its 6 F, each Sb shares corners with 2 Be.", "The strongest bonds, judged by their lengths, form layers, and the shortest contact between those is F–F at 2.82 Å.", "No moments survive from a start with parallel spins.", "The band gap is indirect, from a point near k = (0.3, −0.36, 0) to Γ. The least direct gap lies at Γ. Here k is in the reciprocal axes of the conventional cell."]}, "run_times": {"relaxation_and_ground_state": ["The learned potential PET-MAD, first guess at the structure, which DFT may not use (15 atoms): 17 s on 4 vCPUs (AMD EPYC).", "r²SCAN+rVV10 single point, 2 runs (15 atoms, spin-polarised): 7 s (48 k-points) and 10 s (60 k-points) on 16 vCPUs.", "r²SCAN+rVV10 single point (15 atoms, 32 k-points): 18 s on 4 vCPUs (Intel Xeon).", "r²SCAN+rVV10 relaxation, 4 runs (15 atoms): from 7 s (32 k-points, 2 steps) to 23 s (224 k-points, 2 steps) on 16 vCPUs (Intel Xeon), summing to 61 s.", "r²SCAN+rVV10 single point with band energies, 2 runs (15 atoms, 60 k-points): 10 s (bands at 22 k-points) and 33 s (bands at 193 k-points) on 16 vCPUs (Intel Xeon).", "r²SCAN+rVV10+SOC single point with band energies (15 atoms, 32 k-points, bands at 15 k-points): 20 s on 16 vCPUs (Intel Xeon).", "Together these used 40 vCPU-minutes."]}}